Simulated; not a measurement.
{"material": "amorphous Ge₂₄Ga₁₂Te₆₄", "family": "selector and phase-change alloys", "design": {"base": "Te", "second": "Ga", "second_percent": 12, "third": "Ge", "third_percent": 24, "fourth": null, "fourth_percent": 0}, "nominal_atomic_percent": {"Ga": 12.0, "Ge": 24.0, "Te": 64.0}, "method": "One cell of this glass, which learned potentials quenched from the melt and DFT then relaxed. One cell's values scatter about the glass's. The melts were cooled under a load, which was chosen to bring six trial glasses near their measured densities. So fast a quench leaves more disorder than a real glass has, and the composition may really crystallise or unmix. VASP then calculated the cells in r²SCAN+rVV10 at one k-point, without spin. A cell counts as relaxed if no force is over 0.15 eV/Å. A learned potential proposes how the ions follow a strain or a field, and directions in which it slides are pinned. That can leave one cell's modulus a fifth too high. The moduli are Voigt's averages, an upper bound. Neighbours are counted within 0.4 Å of the sum of their covalent radii but not across four-membered rings, and their means are over the atoms. The mean bond length averages each kind of bond's median. The formation energy is from the elements' crystals and molecules, whose runs had their own cutoff and k-meshes, with no correction. The electrons' responses are plain r²SCAN's. The spectrum is of independent electrons on a finer mesh, with the empty bands raised by HSE06's shift. Tauc's line is fitted where α is 100,000 to 400,000 per cm. The index is at 1550 nm, from that spectrum alone. The index leaves out the defects' absorption, below the Tauc gap or under 0.25 eV in r²SCAN. A nearly gapless cell's index can be a fifth from the others'.", "check_against_measurements": {"summary": "Against measurements on chalcogenide films and glasses, this method's mean error, and its root-mean-square error in a change, were: density 3% low and 4% (32 cases, and 1 with no value); Young's modulus 14% low and 20% (32 cases); index 7% high and 11% (18 cases); dielectric constant κ 4% high and 24% (8 cases, and 2 with no value); Tauc gap 22% low and 29% (27 cases). Over amorphous materials of all sorts, they were 1% high and 2% for 50 bond lengths, and 1% high and 13% for 53 coordination numbers. Between like materials the Tauc gap did no better than predicting no change. There were too few cases to judge dielectric constant κ. No formation energy or thermal conductivity was compared.", "properties": {"density": {"bar": "met", "least_change_taken_as_resolved": "10%"}, "Young's modulus": {"bar": "missed, with an error in a change of 20%, against a bar of 13% and 44% for predicting no change", "least_change_taken_as_resolved": "22%"}, "refractive index": {"bar": "missed, with an error in a change of 11%, against a bar of 3.5% and 22% for predicting no change", "least_change_taken_as_resolved": "13%"}, "mean bond length": {"bar": "missed, with an error in a change of 2.7% among films, against a bar of 2% and 22% for predicting no change", "least_change_taken_as_resolved": "4%"}, "mean coordination number": {"bar": "missed, with an error in a change of 13% (15% among films), against a bar of 10% and 69% for predicting no change", "least_change_taken_as_resolved": "17%"}}, "failed": {"Tauc gap, between like materials": "an error in a change of 29%, against a bar of 9% and 24% for predicting no change"}}, "atoms_in_the_cell": {"Ga": 12, "Ge": 24, "Te": 64}, "density_g_per_cm3": 5.438, "youngs_modulus_gpa": 24.726, "mean_coordination": 2.84, "mean_bond_length_angstrom": 2.687, "formation_energy_ev_per_atom": -0.062, "static_dielectric_constant": 23.95, "refractive_index": 4.327, "tauc_gap_ev": 0.437, "bulk_modulus_gpa": 18.104, "shear_modulus_gpa": 9.716, "electronic_dielectric_constant": 15.294, "hse06_gap_between_levels_at_gamma_ev": 0.672, "failures": [], "structure_from_the_learned_potential": {"cubic_cell_side_angstrom": 14.813, "positions_angstrom": {"Ga": [[3.009, 13.645, 14.563], [14.428, 10.83, 10.126], [13.662, 10.129, 4.25], [3.987, 5.62, 11.647], [12.051, 14.185, 3.842], [5.608, 0.093, 6.883], [8.232, 8.348, 2.964], [1.12, 0.506, 12.23], [13.406, 7.743, 12.34], [8.681, 4.988, 3.138], [9.585, 0.492, 0.773], [7.699, 1.001, 10.011]], "Ge": [[4.751, 14.009, 10.686], [10.12, 9.181, 11.152], [2.542, 12.975, 9.234], [12.293, 1.274, 13.719], [13.955, 13.258, 7.172], [8.313, 2.419, 5.996], [6.801, 7.38, 12.039], [5.3, 7.136, 7.92], [5.024, 11.525, 6.687], [0.731, 5.452, 4.442], [4.892, 10.523, 2.817], [6.283, 5.603, 0.182], [10.276, 11.698, 2.369], [7.555, 11.261, 9.301], [13.845, 2.73, 2.782], [13.066, 14.684, 9.209], [6.726, 12.885, 0.54], [13.485, 3.722, 10.678], [0.806, 4.89, 13.567], [14.626, 7.653, 1.396], [9.769, 8.236, 7.993], [9.746, 3.314, 9.011], [4.29, 7.086, 0.635], [0.825, 13.782, 3.248]], "Te": [[12.364, 5.337, 12.598], [0.561, 0.236, 5.641], [1.725, 4.688, 11.009], [3.439, 13.578, 6.291], [6.759, 3.772, 1.917], [10.21, 6.784, 10.12], [6.121, 1.661, 4.902], [11.644, 9.535, 13.18], [7.421, 13.567, 11.289], [12.21, 12.098, 5.478], [9.422, 0.801, 7.882], [4.439, 9.449, 5.143], [3.717, 0.719, 12.747], [1.864, 11.379, 11.582], [10.526, 10.608, 8.924], [7.979, 4.468, 7.52], [12.947, 9.613, 1.808], [7.321, 12.877, 6.8], [6.11, 5.714, 9.994], [5.278, 3.884, 13.229], [14.147, 8.283, 9.936], [0.78, 11.266, 7.742], [12.646, 12.598, 10.806], [11.074, 13.748, 14.096], [11.872, 1.632, 11.183], [13.553, 13.906, 1.748], [0.852, 0.54, 9.646], [0.024, 2.0, 14.081], [10.05, 2.941, 4.15], [0.822, 7.963, 13.83], [2.909, 0.022, 2.104], [12.081, 4.248, 8.425], [0.82, 5.847, 7.054], [13.463, 8.451, 6.267], [4.528, 10.716, 9.232], [7.645, 9.843, 11.795], [3.09, 4.072, 0.217], [10.79, 2.785, 0.434], [3.073, 8.38, 8.488], [2.526, 10.771, 1.621], [8.795, 10.512, 4.207], [10.832, 7.46, 5.734], [7.277, 8.89, 7.495], [1.705, 7.522, 3.211], [12.871, 1.511, 5.215], [2.924, 4.076, 7.48], [4.852, 5.42, 5.967], [4.776, 11.78, 13.964], [8.869, 11.446, 0.101], [12.988, 5.204, 3.876], [13.4, 5.328, 1.081], [7.035, 0.604, 0.157], [8.601, 3.052, 11.371], [1.641, 3.228, 3.484], [1.341, 11.301, 4.136], [0.609, 12.97, 13.494], [6.031, 12.821, 3.058], [6.32, 8.996, 1.225], [5.225, 1.43, 9.132], [10.041, 6.799, 1.807], [9.526, 14.209, 3.229], [4.312, 7.983, 12.826], [8.495, 6.602, 13.958], [7.695, 6.662, 4.878]]}}, "structure_relaxed_by_dft": {"cubic_cell_side_angstrom": 14.86, "positions_angstrom": {"Ga": [[3.021, 13.772, 14.549], [14.422, 10.87, 10.106], [13.677, 10.284, 4.188], [4.057, 5.659, 11.581], [12.036, 14.278, 3.823], [5.678, 0.119, 6.897], [8.161, 8.396, 3.111], [1.133, 0.544, 12.281], [13.476, 7.825, 12.41], [8.616, 4.936, 3.093], [9.604, 0.316, 0.804], [7.737, 1.074, 10.013]], "Ge": [[4.832, 13.904, 10.727], [10.105, 9.312, 11.225], [2.449, 13.099, 9.253], [12.496, 0.919, 13.98], [13.87, 13.43, 7.228], [8.464, 2.619, 6.05], [7.118, 7.129, 11.843], [5.216, 7.076, 7.817], [4.945, 11.629, 6.661], [0.693, 5.559, 4.519], [4.94, 10.648, 2.823], [6.401, 5.588, 0.162], [10.313, 11.611, 2.492], [7.544, 11.208, 9.286], [13.95, 2.818, 2.766], [12.867, 14.842, 9.417], [6.695, 12.9, 0.525], [13.649, 3.471, 11.147], [0.964, 5.032, 13.699], [14.527, 7.686, 1.338], [9.763, 8.224, 8.058], [9.998, 3.428, 9.072], [4.335, 7.017, 0.588], [0.815, 13.894, 3.206]], "Te": [[12.418, 5.418, 12.783], [0.481, 0.266, 5.637], [1.714, 4.781, 11.121], [3.449, 13.73, 6.233], [6.93, 3.587, 1.711], [10.025, 6.868, 10.293], [6.236, 1.788, 5.012], [11.678, 9.613, 13.244], [7.595, 13.596, 11.208], [12.234, 12.196, 5.462], [9.512, 0.95, 7.93], [4.421, 9.55, 5.12], [3.764, 0.727, 12.688], [1.833, 11.405, 11.558], [10.484, 10.675, 8.924], [8.683, 4.927, 7.368], [12.797, 9.64, 1.842], [7.287, 12.873, 6.772], [5.994, 5.522, 9.767], [5.405, 3.918, 13.169], [14.024, 8.325, 9.941], [0.721, 11.45, 7.749], [12.642, 12.609, 10.899], [10.971, 13.41, 14.273], [11.787, 1.544, 11.511], [13.557, 13.931, 1.741], [0.703, 0.572, 9.698], [0.093, 2.108, 14.095], [10.067, 2.878, 4.008], [0.824, 8.099, 13.888], [2.829, 0.171, 1.982], [12.449, 4.164, 8.779], [0.821, 5.995, 7.17], [13.582, 8.61, 6.243], [4.48, 10.726, 9.165], [7.558, 9.769, 11.79], [3.219, 4.197, 0.144], [10.943, 2.54, 0.55], [2.991, 8.411, 8.301], [2.618, 10.871, 1.528], [9.015, 10.361, 4.466], [11.239, 7.098, 6.168], [7.231, 8.833, 7.433], [1.631, 7.558, 3.129], [12.85, 1.563, 5.17], [2.806, 4.101, 7.574], [4.654, 5.347, 5.886], [4.697, 11.79, 14.025], [8.85, 11.37, 0.185], [13.039, 5.255, 3.846], [13.222, 5.378, 0.896], [7.11, 0.516, 14.859], [8.526, 3.22, 11.324], [1.665, 3.344, 3.616], [1.334, 11.368, 4.043], [0.629, 13.004, 13.496], [6.075, 12.929, 3.043], [6.383, 9.102, 1.266], [5.218, 1.339, 9.19], [9.951, 6.881, 1.826], [9.492, 14.161, 3.29], [4.558, 7.908, 12.832], [8.703, 6.547, 14.127], [7.357, 6.515, 4.732]]}}, "run_times": ["melt and quench on a learned NEP in LAMMPS, and an anneal on PET-MAD-S 1.6, 6 runs (100 atoms): 1,118 to 1,281 s each on 4 vCPUs (AMD EPYC).", "r²SCAN+rVV10 relaxation in VASP, 6 runs (100 atoms): 511 to 1,181 s each on 16 vCPUs (AMD EPYC, Intel Xeon).", "r²SCAN response to a field in VASP, 3 runs (100 atoms): 2,483 to 3,277 s each on 16 vCPUs (AMD EPYC, Intel Xeon).", "r²SCAN+rVV10 force constants in VASP, 3 runs (100 atoms): 496 to 831 s each on 16 vCPUs (AMD EPYC, Intel Xeon).", "r²SCAN+rVV10 elastic constants in VASP, 6 runs (100 atoms): 1,024 to 1,673 s each on 16 vCPUs (AMD EPYC, Intel Xeon).", "HSE06 levels in VASP, 4 runs (100 atoms): 226 to 297 s each on 16 vCPUs (AMD EPYC, Intel Xeon).", "r²SCAN optical spectrum in VASP, 4 runs (100 atoms): 511 to 814 s each on 16 vCPUs (AMD EPYC, Intel Xeon).", "r²SCAN response to a field in VASP, with no result: 88 s on 16 vCPUs (AMD EPYC)."]}